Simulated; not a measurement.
{"formula": "Na2MgAlF7", "space_group": "Imma", "property": "electric field gradients and quadrupole couplings", "method": {"name": "r²SCAN", "program": "dft", "known_error": "In our tests on 74 crystals, 83 quadrupole couplings of various elements lay typically 10% from the measured ones, and within 25% four times in five, though small ones can be far off."}, "notes": ["The gradients are for atoms at rest. Vzz is the tensor's principal value of largest size. A coupling is the size of eQVzz/h, for the isotope's tabulated quadrupole moment Q (Stone, IAEA, INDC(NDS)-0833, 2021). A site's number counts its element's sites in the structure's order.", "The remaining notes are on the crystal's structure and ground state.", "The gap of a halide in r²SCAN is typically 25 to 35% too narrow, by our tests."], "structure": {"cell": {"a": 7.027, "b": 9.977, "c": 7.299}, "sites": [["Na", "4a", 0, 0, 0], ["Na", "4c", 0.25, 0.25, 0.25], ["Mg", "4d", 0.25, 0.25, 0.75], ["Al", "4b", 0, 0, 0.5], ["F", "4e", 0, 0.25, 0.8638], ["F", "8h", 0, 0.0867, 0.2784], ["F", "16j", 0.186, 0.1125, 0.569]], "relaxed_in": "r²SCAN", "starting_structure": "a measured one from the Crystallography Open Database"}, "values": {"sites": {"Na1": {"Vzz_1e21_V_per_m2": -1.53, "asymmetry": 0.3, "isotope": "23Na", "quadrupole_coupling_size_MHz": 3.84, "highest_NQR_line_MHz": 1.95}, "Na2": {"Vzz_1e21_V_per_m2": 1.15, "asymmetry": 0.09, "isotope": "23Na", "quadrupole_coupling_size_MHz": 2.88, "highest_NQR_line_MHz": 1.44}, "Mg": {"Vzz_1e21_V_per_m2": -0.85, "asymmetry": 0.07, "isotope": "25Mg", "quadrupole_coupling_size_MHz": 4.1, "highest_NQR_line_MHz": 1.23}, "Al": {"Vzz_1e21_V_per_m2": 0.54, "asymmetry": 0.41, "Vzz_axis": "at 67° to its shortest bond (to F)", "isotope": "27Al", "quadrupole_coupling_size_MHz": 1.92, "highest_NQR_line_MHz": 0.559}, "F1": {"Vzz_1e21_V_per_m2": 1.85, "asymmetry": 0.74}, "F2": {"Vzz_1e21_V_per_m2": 6.27, "asymmetry": 0.02}, "F3": {"Vzz_1e21_V_per_m2": 6.42, "asymmetry": 0.33}}}, "ground_state": {"method": "r²SCAN", "program": "dft", "energy_above_hull_meV_per_atom": 0, "magnetic_order": "none"}, "notes_on_the_results": {"notes": ["By Löwdin's projections, Al's p orbital along the axis of Vzz holds 0.37 electrons, and the two across it 0.38 each on average. These counts move charge from anions to cations, so they compare only between sites with like neighbours, and to about 0.03 electron. In our tests an imbalance of under 0.2 electron followed the gradient poorly."]}, "run_times": {"this_property": ["r²SCAN single point with electric field gradients (22 atoms, 144 k-points): 10 s on 4 vCPUs (AMD EPYC).", "r²SCAN single point (22 atoms, 144 k-points): 25 s on 4 vCPUs (AMD EPYC).", "Together these used 2.3 vCPU-minutes."]}}